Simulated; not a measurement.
{"formula": "CaIrGe3", "space_group": "I4mm", "property": "surface energy and work function", "of": {"face": "(0 0 1)", "terminations": ["half a plane of Ge, with 2 Ge at 1.57 Å beneath it as cut", "half a plane of Ge, with Ca at 0.88 Å beneath it as cut"]}, "method": {"name": "r²SCAN on a slab", "program": "dft", "known_error": "In our r²SCAN tests, work functions were 0.2 eV too low on average and up to 0.7 (37 faces of 16 crystals), and five elements' mean surface energies within 21% of measurement; compounds' are untested."}, "notes": ["The surface stress is rough: in our test on one face of a metal, it went from 0.8 to 1.9 N/m with the mesh and the thickness.", "The cut leaves half of one plane on each side, and a face that ends in a whole plane can have very different values.", "The cut breaks 30.8 Ca–Ge (3.24 to 3.30 Å), 10.3 Ge–Ge (2.71 Å), 5.1 Ca–Ir (3.51 Å) and 2.6 Ir–Ge (2.37 Å) bonds per nm², for the two new faces together.", "The slab's two sides differ, so its energy and stress are their means, and any pair of numbers is in the order of the terminations.", "The slab is bare and stoichiometric. A learned potential (PET-OMat) chose its cut and starting positions, from which r²SCAN relaxed it, with its middle held. A reconstruction may have been missed, and no other thickness was tried.", "The values leave out spin–orbit coupling."], "values": {"mean_surface_energy_J_per_m2": 1.27, "work_function_eV": [4.74, 3.82], "mean_tensile_surface_stress_averaged_over_directions_N_per_m": 0.0, "outer_atoms_move_out_from_slab_middle_A": [{"Ge": 0.1}, {"Ge": 0.07}]}, "structure": {"cell": {"a": 4.413, "c": 10.004}, "sites": [["Ca", "2a", 0, 0, 0], ["Ir", "2a", 0, 0, 0.3511], ["Ge", "2a", 0, 0, 0.5877], ["Ge", "4b", 0, 0.5, 0.245]], "relaxed_in": "r²SCAN", "starting_structure": "a calculated one, made by putting other elements into a structure from the Materials Project or the Crystallography Open Database and relaxing it with the learned potential PET-OMat", "slab": {"atoms": 30, "thickness_A": 15.0, "surface_cell": {"a": 6.24, "b": 6.24, "gamma": 90.0}}}, "ground_state": {"method": "r²SCAN", "program": "dft", "energy_above_hull_meV_per_atom": 1, "magnetic_order": "none"}, "notes_on_the_results": {"notes": ["Another cut of this face gives 1.38 J/m², as the mean of its two sides.", "Another cut of this face gives 1.35 J/m², as the mean of its two sides."]}, "run_times": {"this_property": ["The learned potential PET-OMat, first guess at the structure, which DFT may not use (5 atoms): 10 s on 4 vCPUs (AMD EPYC).", "The learned potential PET-OMat, screening and relaxations of candidate slabs, 3 runs (at most 112 atoms): from 28 s (1 face) to 3.3 min (12 faces) on 16 vCPUs (AMD EPYC), summing to 4.3 min.", "r²SCAN relaxation in a fixed cell, 6 runs (cell with vacuum): from 17 s (15 atoms, 81 k-points, 5 steps) to 95 s (40 atoms, 35 k-points, 7 steps) on 16 vCPUs (AMD EPYC), summing to 5.8 min.", "r²SCAN single point, 8 runs: from 33 s (10 atoms, 1,053 k-points) to 1.8 min (40 atoms, 70 k-points, cell with vacuum) on 16 vCPUs, summing to 8.2 min.", "r²SCAN single point, 4 runs: from 17 s (5 atoms, 13×13×13 k-mesh) to 68 s (5 atoms, 2,340 k-points) on 4 vCPUs, summing to 3.3 min.", "Together these used 5.1 vCPU-hours.", "These runs were for 6 cuts of its faces together."]}}